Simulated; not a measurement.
{"formula": "CsI", "space_group": "Pm-3m", "property": "the cohesive energy", "method": {"name": "diffusion Monte Carlo on cohesion, starting from the crystal as relaxed in r²SCAN+rVV10", "program": "QMCPACK 4.4.0; Quantum ESPRESSO 7.5", "as_run": ["QMCPACK calculated the energy by diffusion Monte Carlo, with the nodes of LDA's orbitals, for the structure that r²SCAN+rVV10 relaxed, and moved no atom."], "by_quantity": ["cohesive energy: diffusion Monte Carlo"], "in_general": "Fixed-node diffusion Monte Carlo on LDA's orbitals with ccECP pseudopotentials, extrapolated from two supercells and two time steps, without vibrations or spin–orbit coupling. In our tests this set-up missed twelve simple crystals' measurements without zero-point energy (Goldzak et al., 2022) by 0.05 eV per atom on average and 0.12 at most. r²SCAN's average was 0.06. This set-up missed some compounds of Ti or later groups' metals by up to 0.8. Quantum ESPRESSO gives the crystal's orbitals and size corrections, and QMCPACK its energy. The free atoms are QMCPACK's on PySCF's orbitals, or PySCF's alone for H, Li, Be, Na and Mg. Our own scripts extrapolate the energies.", "caveats": ["Spin–orbit coupling, which is left out, lowers the free atoms by about 0.16 eV per atom, by measured or calculated levels, so the cohesive energy of CsI is too high by up to about that much, here and in a functional alike.", "The error is that of the walks' statistics and of the extrapolation from two supercells to an endless crystal, with an allowance for the fixed nodes and the pseudopotentials. That allowance, 0.06 eV per atom, mostly cancels between two forms of one formula. But a run scatters by about 0.02, or about its statistical error where that is larger, and such scatter doesn't cancel."]}, "notes": ["QMCPACK calculated the energy by diffusion Monte Carlo, with the nodes of LDA's orbitals, for the structure that r²SCAN+rVV10 relaxed, and moved no atom.", "The error is that of the walks' statistics and of the extrapolation from two supercells to an endless crystal, with an allowance for the fixed nodes and the pseudopotentials. That allowance, 0.06 eV per atom, mostly cancels between two forms of one formula. But a run scatters by about 0.02, or about its statistical error where that is larger, and such scatter doesn't cancel. The statistical error is a chosen aim, which longer walks would lower."], "structure": {"cell": {"a": 4.537}, "sites": [["Cs", "1a", 0, 0, 0], ["I", "1b", 0.5, 0.5, 0.5]], "relaxed_in": "r²SCAN+rVV10", "starting_structure": "a measured one from the Crystallography Open Database"}, "values": {"cohesive_energy_by_diffusion_Monte_Carlo_in_eV_per_atom": 2.88, "correction_by_diffusion_Monte_Carlo_to_the_cohesive_energy_in_eV_per_atom": -0.04}, "notes_on_the_results": {"notes": ["Cohesive energy by diffusion Monte Carlo: 2.88 ± 0.07 eV per atom, from free atoms with the same pseudopotentials, without zero-point motion.", "r²SCAN+rVV10 itself gives 2.92 eV per atom, so the correction by diffusion Monte Carlo is −0.04 ± 0.07.", "The walks were in supercells of 8 and 32 atoms at a time step of 0.025 Ha⁻¹, and in the smaller at 0.05 too. Their cohesive energies were first corrected in LDA, by −0.026 and −0.003 eV per atom for their k-points, and by −0.592 and −0.148 for their size, after Kwee, Zhang and Krakauer (2008). The extrapolation to an endless crystal then changes the larger's by +0.013, and that to no time step by −0.004. The walks' statistics alone give an error of 0.016. Spin–orbit coupling, which is left out, lowers the free atoms by about 0.16 eV per atom, by measured or calculated levels, so the cohesive energy of CsI is too high by up to about that much, here and in a functional alike."], "on_the_method": {"uncertainty_of_the_calculation": {"cohesive energy": "0.07 eV per atom"}}}, "run_times": {"this_calculation": ["Quantum ESPRESSO, LDA ground states without and with the KZK finite-size correction (2 atoms, 4×4×4 k-mesh, 130 Ry cutoff): 11 s on 16 vCPUs (AMD EPYC)."]}}